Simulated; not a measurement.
{"what": "The least recoil energy that knocks Mg off a surface, as in sputtering and in the ion step of plasma atomic layer etching", "surface": "bare MgO(100), then modified (O replaced by 2 F: 1 in the cell, or 0.7 per nm²)", "kick": "It's given to the Mg atom, along the outward normal.", "series": "Other records change the material, its ending, the modifier, its coverage, the kicked atoms or the angle.", "method": "Born–Oppenheimer molecular dynamics in plane-wave PAW DFT, with r²SCAN in VASP, a cutoff of 400 eV and no dipole correction. It has Γ alone, Gaussian smearing of 0.08 eV, whose free energy it follows, and the PAW files F, Mg and O.", "search": "The kicked atoms are given one common velocity, and the rest start still, at 0 K. Velocity Verlet moves them on VASP's forces, with no thermostat and a time step that keeps each move under about 0.1 Å. As bonds stretch, the electrons are solved again from spin-polarised starts, and a lower state is taken. A trial near the threshold then goes back to about where that state became the lower. The energy that it still gains is added to the outward motion of the kicked atoms and their ligands. A trial ends once the leading atom has turned back, or has come clear, with whatever it carries, by 2.5 Å more than the covalent radii's sum and at least 4 Å, or by 0.8 Å less once it's over the whole slab and pulled by under 0.2 eV/Å. One that does neither in 1.6 ps or 700 steps, or that nears the slab's next image, counts as not leaving. One that is clear counts as leaving if it has energy to spare. That is its kinetic energy along the normal, less the binding that remains and the numerical drift of the total energy, of which a hot molecule, or one with atoms that weren't kicked, is charged only its rise's share. The binding comes from the slab and the fragment calculated apart, each neutral and as it stands. Kicks are tried until one that takes it off and one that doesn't lie within 6%. That assumes that a stronger kick never does less, which can fail where the atom runs into others or can take them with it. Where that seemed likely, a weaker kick was tried too.", "limits": "This is one site and one direction, and counts only the first flight. What leaves is taken to be neutral, and the electrons stay in their lowest state that was found. Their total spin is free to change, which a real flight may be too quick for, and would then cost more. There are no vibrations, which would spread the threshold, and no spin–orbit coupling, which would lower it for a heavy open-shell atom. It isn't the ion energy at which sputtering begins, since an ion passes on only part of its energy, and that has to be turned outwards.", "check_against_measurements": "Three thresholds in r²SCAN were checked against electron-beam damage. A threshold's largest part is the energy to free an atom, which was checked by 24 elements' cohesive energies, without zero-point or spin–orbit terms. In r²SCAN those are a mean of 0.36 eV (6%) off, and the differences between elements 0.51 eV (25%), of which 94% have the right sign. The three thresholds meet the marks that were set beforehand, and those differences miss theirs, of 20%. Neither check has a surface of this sort, so it's unchecked.", "slab": "Mg₄₈F₂O₄₇, over 141 Å². The slab was cut from the bulk crystal, with 3 planes, of which the lowest is held. Its back is bare and relaxed. The modified layer is the lowest, in r²SCAN+rVV10 in our DFT code, of those that learned potentials proposed after 5,326 trial structures. A plasma leaves a layer that is less ordered, and often thicker. Its lattice is r²SCAN+rVV10's, from our DFT code. Its free atoms were relaxed in r²SCAN in VASP, to a largest force of 0.04 eV/Å.", "threshold_in_r²SCAN": {"eV": 11.6, "between_eV": [11.41, 11.78], "found": "as the middle of those two kicks, to within 1.6%", "the_Mg_leaves_just_above_it_as": "MgF"}, "the_kicked_atoms": {"about": "In r²SCAN, before the kick. Bonds are judged by distance, up to 1.25 times the covalent radii's sum, but none is counted between a compound's cations, and only one for an H on a non-metal. Bader's charges scatter by about 0.1 e between like atoms.", "kicked_mass_Da": 24.3, "depth_of_the_Mg_under_the_highest_atom_Å": 1.41, "bonds_to_the_rest_Å": {"Mg–O": [2.07, 2.1, 2.18, 2.31], "Mg–F": [2.04, 2.36]}, "in_the_way": "Going straight, a kicked Mg would pass 1.48 Å from F 95. They're 2.04 Å apart at rest, and their covalent radii sum to 1.98. That atom is carried off too.", "Bader_charges_e": {"the_kicked_Mg": 1.7, "mean_of_the_atoms_that_hold_it": {"F": -0.91, "O": -1.66}}, "the_slab's_gap_on_these_k_points_eV": 4.19}, "frozen_removal_energy": {"about": "The energy to take the kicked atoms far away with every atom frozen, theirs and the slab's, as single points on the r²SCAN structure. The slab and the free atoms are each neutral, and each the lowest that a few starting spins led to. The other methods start from r²SCAN's electronic states, and only rVV10 has long-range dispersion. Nothing relaxes, so it's more than a desorption energy.", "eV": {"r²SCAN": 11.32, "r²SCAN+rVV10": 11.46, "PBEsol": 10.79, "RPBE": 9.66, "HSE06": 11.42}, "the_methods": "agree that it costs energy", "spread_eV": 1.8, "spread_%_of_r²SCAN's": 15.9, "moments_in_r²SCAN_μB": {"free Mg": 0, "the slab that is left": 2.0}}, "trials_in_r²SCAN": [{"kick_eV": 10.39, "outcome": "the Mg turned back", "after_fs": 93, "steps_calculated": 50, "highest_rise_Å": 2.74, "gained_by_changes_of_spin_state_eV": 0.04, "drift_of_the_total_energy_%_of_the_kick": 0.3}, {"kick_eV": 11.06, "outcome": "the Mg turned back", "after_fs": 113, "steps_calculated": 64, "highest_rise_Å": 3.2, "gained_by_changes_of_spin_state_eV": 0.03, "drift_of_the_total_energy_%_of_the_kick": 0.6}, {"kick_eV": 11.41, "outcome": "the Mg turned back", "after_fs": 228, "steps_calculated": 98, "highest_rise_Å": 3.76, "gained_by_changes_of_spin_state_eV": 0.02, "drift_of_the_total_energy_%_of_the_kick": 3.0}, {"kick_eV": 11.78, "outcome": "MgF leaves", "after_fs": 127, "steps_calculated": 63, "highest_rise_Å": 4.53, "kinetic_energy_along_the_normal_eV": 0.45, "binding_that_remains_eV": 0.17, "spare_eV": 0.21, "gained_by_changes_of_spin_state_eV": 0.02, "drift_of_the_total_energy_%_of_the_kick": 0.7}, {"kick_eV": 13.36, "outcome": "MgF leaves", "after_fs": 102, "steps_calculated": 61, "highest_rise_Å": 4.9, "kinetic_energy_along_the_normal_eV": 1.19, "binding_that_remains_eV": 0.17, "spare_eV": 0.98, "gained_by_changes_of_spin_state_eV": 0.02, "drift_of_the_total_energy_%_of_the_kick": 0.3}, {"kick_eV": 14.1, "outcome": "MgF leaves", "after_fs": 115, "steps_calculated": 69, "highest_rise_Å": 5.68, "kinetic_energy_along_the_normal_eV": 1.29, "binding_that_remains_eV": 0.14, "spare_eV": 1.2, "gained_by_changes_of_spin_state_eV": 0.03, "drift_of_the_total_energy_%_of_the_kick": -0.3}, {"kick_eV": 16.15, "outcome": "Mg leaves", "after_fs": 87, "steps_calculated": 70, "highest_rise_Å": 6.03, "kinetic_energy_along_the_normal_eV": 3.33, "binding_that_remains_eV": 0.32, "spare_eV": 2.98, "gained_by_changes_of_spin_state_eV": 0.02, "drift_of_the_total_energy_%_of_the_kick": 0.2}], "the_slowest_flight_that_left": {"about": "In r²SCAN, after the kick of 11.78 eV. The rise, the kinetic energy and the pull are along the normal, for the centre of mass of the kicked atoms with any ligands that hung on them, less any that have broken away. Their moment is that within the PAW spheres, which hold only part of it.", "columns": ["fs", "rise_Å", "kinetic_energy_eV", "the_cell's_potential_energy_eV", "pull_back_eV_per_Å", "moment_μB"], "rows": [[5.64, 0.54, 10.86, 0.91, 3.59, 0.0], [11.73, 1.07, 8.31, 2.75, 4.98, 0.0], [17.43, 1.5, 6.36, 3.66, 4.24, 0.0], [25.32, 2.01, 4.17, 5.69, 4.29, 0.0], [35.5, 2.52, 2.33, 7.99, 2.82, 0.11], [49.67, 3.03, 1.18, 9.16, 1.74, 0.18], [70.59, 3.54, 0.42, 9.82, 1.39, 0.19], [103.34, 4.06, 0.81, 8.68, 0.57, 0.15], [126.85, 4.53, 0.26, 10.11, 1.17, 0.18]], "hardest_pull_eV_per_Å": 5.22, "at_a_rise_of_Å": 0.89, "as_MgF_comes_clear": {"angle_from_the_normal_deg": 15, "kinetic_energy_of_its_sideways_motion_eV": 0.03, "kinetic_energy_of_its_rotation_and_vibration_eV": 0.0, "kinetic_energy_of_the_slab_eV": 1.27, "largest_move_of_an_atom_of_the_slab_Å": 0.49}}, "least_energy_of_a_particle_that_could_give_the_kick": {"about": "By the kinematics of one elastic head-on collision, from the r²SCAN threshold. They hold only for one direct hit from behind the atom, as by an electron that has crossed a thin foil, and aren't thresholds for a plasma's ions.", "an_ion_eV": {"He": 23.9, "Ne": 11.7, "Ar": 12.3, "Kr": 16.6, "Xe": 22.0}, "an_electron_keV": 115.0}, "tests_of_the_method": {"The frozen removal energy in r²SCAN on a shifted 2×2 mesh": {"eV": 11.38, "difference_eV": 0.05, "difference_%": 0.5}}, "structure": {"about": "In Å, with atoms counted from 0.", "cell": [[11.866, 0.0, 0.0], [0.0, 11.866, 0.0], [0.0, 0.0, 19.9]], "symbols": ["Mg", "Mg", "Mg", "Mg", "Mg", "Mg", "Mg", "Mg", "Mg", "Mg", "Mg", "Mg", "Mg", "Mg", "Mg", "Mg", "O", "O", "O", "O", "O", "O", "O", "O", "O", "O", "O", "O", "O", "O", "O", "O", "Mg", "Mg", "Mg", "Mg", "Mg", "Mg", "Mg", "Mg", "Mg", "Mg", "Mg", "Mg", "Mg", "Mg", "Mg", "Mg", "O", "O", "O", "O", "O", "O", "O", "O", "O", "O", "O", "O", "O", "O", "O", "O", "Mg", "Mg", "Mg", "Mg", "Mg", "Mg", "Mg", "Mg", "Mg", "Mg", "Mg", "Mg", "Mg", "Mg", "Mg", "Mg", "O", "O", "O", "O", "O", "O", "O", "O", "O", "O", "O", "O", "O", "O", "O", "F", "F"], "positions": [[11.847, 11.859, 2.04], [11.847, 2.96, 2.04], [11.847, 5.926, 2.04], [11.847, 8.892, 2.04], [2.948, 11.859, 2.04], [2.948, 2.96, 2.04], [2.948, 5.926, 2.04], [2.948, 8.892, 2.04], [5.915, 11.859, 2.04], [5.915, 2.96, 2.04], [5.915, 5.926, 2.04], [5.915, 8.892, 2.04], [8.881, 11.859, 2.04], [8.881, 2.96, 2.04], [8.881, 5.926, 2.04], [8.881, 8.892, 2.04], [1.464, 1.476, 2.0], [1.464, 4.442, 2.0], [1.464, 7.408, 2.0], [1.464, 10.375, 2.0], [4.431, 1.476, 2.0], [4.431, 4.442, 2.0], [4.431, 7.408, 2.0], [4.431, 10.375, 2.0], [7.397, 1.476, 2.0], [7.397, 4.442, 2.0], [7.397, 7.408, 2.0], [7.397, 10.375, 2.0], [10.364, 1.476, 2.0], [10.364, 4.442, 2.0], [10.364, 7.408, 2.0], [10.364, 10.375, 2.0], [1.473, 1.458, 4.139], [1.465, 4.443, 4.126], [1.474, 7.427, 4.139], [1.47, 10.375, 4.124], [4.409, 1.452, 4.144], [4.429, 4.442, 4.123], [4.412, 7.43, 4.144], [4.418, 10.375, 4.036], [7.404, 1.486, 4.101], [7.397, 4.443, 4.12], [7.404, 7.399, 4.1], [7.4, 10.376, 4.109], [10.368, 1.48, 4.11], [10.37, 4.443, 4.117], [10.367, 7.405, 4.11], [10.365, 10.375, 4.105], [11.831, 11.872, 4.099], [11.851, 2.96, 4.122], [11.851, 5.926, 4.122], [11.831, 8.878, 4.099], [2.96, 11.841, 4.149], [2.951, 2.953, 4.132], [2.952, 5.931, 4.132], [2.962, 8.908, 4.15], [5.922, 11.862, 4.109], [5.91, 2.954, 4.128], [5.911, 5.93, 4.127], [5.922, 8.888, 4.109], [8.875, 11.86, 4.113], [8.882, 2.963, 4.113], [8.882, 5.923, 4.113], [8.874, 8.892, 4.113], [11.809, 11.85, 6.171], [11.847, 2.957, 6.199], [11.846, 5.924, 6.199], [11.81, 8.896, 6.171], [2.832, 11.818, 6.457], [2.942, 2.947, 6.204], [2.943, 5.934, 6.205], [2.834, 8.927, 6.455], [5.989, 11.929, 6.165], [5.917, 2.966, 6.199], [5.916, 5.916, 6.199], [5.989, 8.82, 6.166], [8.89, 11.86, 6.184], [8.89, 2.964, 6.188], [8.888, 5.923, 6.187], [8.888, 8.89, 6.184], [1.468, 4.442, 6.239], [1.447, 7.406, 6.268], [1.343, 10.373, 6.125], [4.433, 4.441, 6.244], [4.436, 7.463, 6.272], [7.415, 1.49, 6.228], [7.399, 4.443, 6.236], [7.413, 7.395, 6.227], [7.371, 10.375, 6.239], [10.357, 1.477, 6.228], [10.364, 4.442, 6.236], [10.356, 7.407, 6.228], [10.322, 10.374, 6.223], [4.436, 13.283, 6.272], [1.447, 13.341, 6.268], [3.181, 10.376, 7.864], [4.646, 10.374, 6.007]], "held_atoms": [0, 1, 2, 3, 4, 5, 6, 7, 8, 9, 10, 11, 12, 13, 14, 15, 16, 17, 18, 19, 20, 21, 22, 23, 24, 25, 26, 27, 28, 29, 30, 31], "kicked_atoms": [68], "direction_of_the_kick": [0, 0, 1], "moves_of_over_0.2_Å_by_the_end_of_the_trial_at_11.78_eV": {"Mg 64": [0.1, 0.03, 0.22], "Mg 68": [-0.48, 0.21, 4.53], "Mg 69": [0.01, -0.08, 0.21], "O 82": [0.03, -0.1, 0.28], "O 93": [0.11, 0.16, -0.03], "O 94": [-0.04, 0.14, 0.28], "F 95": [-0.01, -0.53, 2.17], "F 96": [-0.12, -0.12, 0.46]}}, "run_times": ["r²SCAN relaxation in VASP (97 atoms): 512 s on 16 vCPUs (AMD EPYC).", "single point in VASP (r²SCAN), 8 runs (95 to 97 atoms): 75 to 2,989 s each on 16 vCPUs (AMD EPYC, Intel Xeon).", "single points of a free atom or molecule in VASP, in several spin states (r²SCAN), 4 runs (1 to 2 atoms): 22 to 79 s each on 16 vCPUs (AMD EPYC, Intel Xeon).", "a leg of a r²SCAN trajectory in VASP, 18 runs (97 atoms): 1,743 to 6,276 s each on 16 vCPUs (AMD EPYC).", "single points in VASP (r²SCAN, r²SCAN+rVV10, PBEsol, RPBE), 2 runs (96 to 97 atoms): 172 to 540 s each on 16 vCPUs (AMD EPYC, Intel Xeon).", "single points of a free atom or molecule in VASP, in several spin states (r²SCAN, r²SCAN+rVV10, PBEsol, RPBE) (1 atoms): 121 s on 16 vCPUs (Intel Xeon).", "r²SCAN single point in VASP, with Bader's charges by critic2 (97 atoms): 257 s on 16 vCPUs (AMD EPYC).", "single points in VASP (r²SCAN, HSE06), 2 runs (96 to 97 atoms): 378 to 985 s each on 16 vCPUs (AMD EPYC).", "single points of a free atom or molecule in VASP, in several spin states (r²SCAN, HSE06) (1 atoms): 31 s on 16 vCPUs (AMD EPYC)."]}